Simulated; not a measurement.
{"formula": "ZnCN2", "space_group": "I-42d", "property": "Seebeck coefficient against doping and temperature", "of": {"carriers": "electrons"}, "method": {"name": "Boltzmann equation at a constant relaxation time, on r²SCAN's bands with spin–orbit coupling", "program": "The DFT code and BoltzTraP2 26.3.1", "known_error": "In our only tests with gaps over 1 eV in r²SCAN, on three oxides and TiCoSb, whose gaps reach 2.2 eV, it fell short of all 14 measured coefficients, typically by a third."}, "notes": ["BoltzTraP2 interpolated the bands from 110 k-points that symmetry leaves distinct, and misses further points near the edges by about 1 meV.", "Each mass is that of one parabolic band with as many electrons and the same conductivity or Seebeck coefficient.", "The values without an axis are for grains of all orientations side by side.", "While one sign of carrier conducts, the coefficient depends on how the relaxation time changes with energy, and not on its length. The second set of values has scattering in proportion to the density of states, which in doped crystals missed measurements by more, nearly always falling short, and sometimes had the wrong sign.", "The highest power factor is sought among the dopings of 10¹⁷ to 10²¹ per cm³ that give the coefficient the carriers' own sign, and leave the Fermi level within 0.5 eV of the gap.", "Doping only moves the Fermi level in the static crystal's bands, which is crude at 10²¹ per cm³. Phonon drag and polarons are left out, and whether the crystal can be so doped or so heated isn't calculated.", "The remaining notes are on the crystal's structure and ground state.", "The gap in r²SCAN is typically 20 to 30% too narrow, by our tests."], "caution": "The crystal's structure or ground state is in some doubt; see the notes after the results.", "values": {"net_doping_per_cm3": [1e+18, 1e+19, 1e+20, 1e+21], "seebeck_coefficient_microvolt_per_K": {"300 K": [-460, -266, -101, -27], "600 K": [-550, -353, -168, -52], "900 K": [-604, -406, -215, -77]}, "seebeck_coefficient_with_scattering_by_density_of_states_microvolt_per_K": {"300 K": [-410, -220, -72, -16], "600 K": [-502, -306, -128, -26], "900 K": [-553, -356, -168, -33]}, "seebeck_coefficient_by_axis_microvolt_per_K": {"a": {"300 K": [-459, -265, -100, -25], "600 K": [-549, -352, -167, -50], "900 K": [-602, -404, -214, -74]}, "c": {"300 K": [-462, -268, -102, -30], "600 K": [-552, -356, -170, -56], "900 K": [-607, -410, -219, -83]}}, "conductivity_over_relaxation_time_1e18_per_ohm_m_s": {"300 K": [0.036, 0.36, 3.5, 30], "600 K": [0.035, 0.35, 3.5, 30], "900 K": [0.034, 0.34, 3.4, 30]}, "conductivity_over_relaxation_time_by_axis_1e18_per_ohm_m_s": {"a": {"300 K": [0.037, 0.37, 3.6, 30], "600 K": [0.036, 0.36, 3.5, 30], "900 K": [0.035, 0.35, 3.4, 29]}, "c": {"300 K": [0.034, 0.34, 3.4, 32], "600 K": [0.034, 0.34, 3.4, 32], "900 K": [0.033, 0.33, 3.3, 31]}}, "fermi_level_above_the_conduction_band_bottom_eV": {"300 K": [-0.07, -0.01, 0.09, 0.43], "600 K": [-0.2, -0.08, 0.07, 0.43], "900 K": [-0.35, -0.17, 0.03, 0.41]}, "conductivity_mass_in_electron_masses": {"300 K": [0.78, 0.79, 0.8, 0.93], "600 K": [0.8, 0.8, 0.81, 0.93], "900 K": [0.83, 0.83, 0.84, 0.95]}, "seebeck_mass_in_electron_masses": {"300 K": [0.77, 0.77, 0.78, 0.9], "600 K": [0.78, 0.78, 0.78, 0.88], "900 K": [0.78, 0.78, 0.79, 0.89]}, "highest_power_factor_over_relaxation_time_1e10_W_per_m_K2_s": {"300 K": 3.7, "600 K": 10, "900 K": 18}, "doping_at_that_power_factor_per_cm3": {"300 K": 6e+19, "600 K": 2e+20, "900 K": 3e+20}, "seebeck_coefficient_at_that_power_factor_microvolt_per_K": {"300 K": -128, "600 K": -136, "900 K": -129}, "gap_of_these_bands_eV": 3.86}, "structure": {"cell": {"a": 8.785, "c": 5.412}, "sites": [["Zn", "8d", 0.0464, 0.25, 0.125], ["C", "8d", 0.5686, 0.25, 0.125], ["N", "16e", 0.0724, 0.6913, 0.4201]], "relaxed_in": "r²SCAN", "starting_structure": "a measured one from the Crystallography Open Database"}, "ground_state": {"method": "r²SCAN", "program": "dft", "energy_above_hull_meV_per_atom": 0, "magnetic_order": "none"}, "notes_on_the_results": {"notes": ["The bands have a gap of 3.86 eV, against a gap of 3.86 eV without spin–orbit coupling.", "Within 0.3 eV of their bottom, the conduction bands have minima at Γ (one valley).", "The remaining notes are on the crystal's structure and ground state.", "Learned potentials relaxed some other structures of this formula and put them higher, and DFT didn't calculate them, so one may still be lower."]}, "run_times": {"this_property": ["r²SCAN+SOC single point with band energies, 3 runs (16 atoms, 45 k-points): from 13 s (bands at 12 k-points) to 54 s (bands at 109 k-points) on 16 vCPUs (AMD EPYC), summing to 88 s.", "BoltzTraP2, band interpolation and Boltzmann transport (16 atoms, 16 bands, 110 irreducible k-points): 6 s on 4 vCPUs (AMD EPYC).", "BoltzTraP2, band interpolation and search for valleys (16 atoms, 16 bands, 110 irreducible k-points): 4 s on 4 vCPUs (AMD EPYC).", "Together these used 24 vCPU-minutes."]}}